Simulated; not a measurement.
{"formula": "Ag2In2GeSe6", "space_group": "Cc", "property": "an insulator's band gap by Slater's half-occupation idea, a semilocal stand-in for GW", "method": {"name": "the DFT-1/2 method, starting from the crystal as relaxed in r²SCAN+rVV10", "program": "VASP 6.6.1; Quantum ESPRESSO 7.5 for the free atoms' tabulated potentials", "run_in": "PBEsol-1/2", "in_general": "Ferreira, Marques and Teles's method (2008) adds to PBEsol the change in an atom's potential on losing half an electron, cut off to give the widest gap. It is self-consistent, without spin–orbit coupling. Against Tran and Blaha's measured gaps (2017), ours average 0.3 eV too wide for 32 semiconductors (at worst 1.0), and too narrow for five wide-gap oxides (0.5), seven wide-gap halides (1.0), and copper(I) oxide and halides (0.9). Quantum ESPRESSO's atomic code gives that change in the potential, and VASP the levels. Our own scripts trim the change, add it to the PAW data, choose the shells and radii, and find the band edges.", "caveats": ["Its base functional and its rule for d shells were kept here partly because the alternatives overshot measured gaps further, and this crystal may have been among those compared."]}, "values": {"band_gap_in_PBEsol-1/2_in_eV": 1.57, "excess_of_the_least_direct_gap_over_the_band_gap_in_PBEsol-1/2_in_eV": 0}, "structure": {"cell": {"a": 12.758, "b": 7.512, "c": 12.707, "beta": 109.69}, "sites": [["Ag", "4a", 0, 0.0906, 0], ["Ag", "4a", 0.2044, 0.2883, 0.6659], ["In", "4a", 0.0231, 0.4051, 0.3102], ["In", "4a", 0.3406, 0.0632, 0.0084], ["Ge", "4a", 0.2747, 0.2364, 0.2502], ["Se", "4a", 0.0135, 0.2612, 0.4942], ["Se", "4a", 0.1953, 0.0082, 0.8072], ["Se", "4a", 0.1967, 0.2666, 0.0567], ["Se", "4a", 0.2305, 0.4863, 0.3374], ["Se", "4a", 0.3941, 0.2347, 0.6217], ["Se", "4a", 0.4674, 0.2455, 0.2949]], "relaxed_in": "r²SCAN+rVV10", "starting_structure": "a measured one from the Crystallography Open Database"}, "notes_on_the_results": {"notes": ["Band gap in PBEsol-1/2, by VASP, on the structure that r²SCAN+rVV10 gave: 1.57 eV, direct, at Γ.", "In plain PBEsol, the valence top's projection on the atoms' orbitals is 68% Se p and 29% Ag d. Half an electron was taken from each of Se 4p and Ag 4d.", "The radii were scanned on a coarser k-mesh, where plain PBEsol gives a gap of 0.32 eV. Each shell was scanned with the other kept shells corrected. With Se 4p's potential cut off at 1.62, 1.89 and 2.21 Å, the gap is 1.38, 1.57 and 1.39 eV, against 0.54 without it, so 1.89 Å was taken. With Ag 4d's potential cut off at 1.10, 1.29 and 1.51 Å, the gap is 1.52, 1.57 and 1.52 eV, against 1.04 without it, so 1.29 Å was taken.", "With the correction, the projection is 72% Se p and 26% Ag d at the valence top, and 31% Se p, 28% In s, 16% Ge s and 11% Se s at the conduction bottom.", "Band gap in r²SCAN+rVV10 itself, by our DFT code in the ground state: 0.77 eV, direct, at Γ."]}, "run_times": {"this_calculation": ["VASP, PBEsol-1/2 ground state and band-edge search, with the coarser runs that choose the correction (22 atoms, 32 k-points): 65 min on 16 vCPUs (AMD EPYC)."]}}